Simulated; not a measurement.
{"series": "W on C's site in diamond, at each charge, as a scatterer of heat", "what_changes": "the charge", "about": "These values are gathered from the members' own records, and the series may have further members that aren't given here. A pair of members is compared in the methods that have both. The methods disagree on it if two put it in opposite orders, each by more than any stated margin, and it's otherwise too close to tell if one is within that margin. Signs are counted likewise. A percentage is null where the mean size is within the margin. Agreement between methods doesn't show that they're right.", "quantities": [{"quantity": "the thermal resistivity that 1e20 defects per cm³ add at 300 K, in m K/kW", "methods_and_checks": ["Each value is from VASP's force constants in that method, our T-matrix for one defect, and phono3py's Boltzmann equation, with our own sum over the three lowest branches. HSE06 and PBEsol take part of their force constants from r²SCAN, so the three aren't independent. Scattering by free carriers is left out, and for dopants that give them the measured added resistivity is typically four times r²SCAN's. For other impurities r²SCAN's is typically off by a factor of 1.6, either way. Both missed our pass mark of 1.5. Defects nearly always lower the conductivity, so the tally of signs says little here."], "members": [{"member": "a charge of +2", "note": "In r²SCAN the guest has moved 0.5 Å off the site of the C that it replaces, so it isn't a plain substitution.", "r²SCAN": 2.75, "HSE06": 2.52, "PBEsol": 2.67}, {"member": "a charge of +1", "note": "It's rough in r²SCAN and HSE06, for a reason that its own record gives.", "r²SCAN": 2.66, "HSE06": 2.37}, {"member": "a charge of 0", "r²SCAN": 2.06, "HSE06": 1.93, "PBEsol": 2.03}, {"member": "a charge of −1", "note": "It's rough in r²SCAN, for a reason that its own record gives.", "r²SCAN": 2.22}], "agreement": {"all methods": {"on_each_member's_sign": {"agree": 3, "disagree": 0}, "on_each_pair's_order": {"agree": 3, "disagree": 0}}, "HSE06 against r²SCAN": {"on_each_member's_sign": {"agree": 3, "disagree": 0}, "on_each_pair's_order": {"agree": 3, "disagree": 0}, "mean_difference": -0.217, "mean_absolute_difference_as_percent_of_the_mean_size": 8.7, "mean_absolute_difference_in_changes_between_members_as_percent_of_their_mean_size": 23.2}, "PBEsol against r²SCAN": {"on_each_member's_sign": {"agree": 2, "disagree": 0}, "on_each_pair's_order": {"agree": 1, "disagree": 0}, "mean_difference": -0.055, "mean_absolute_difference_as_percent_of_the_mean_size": 2.3, "mean_absolute_difference_in_changes_between_members_as_percent_of_their_mean_size": 7.2}}}, {"quantity": "the fall in the conductivity, as a mean over directions, at 300 K with 1e20 defects per cm³, in per cent", "methods_and_checks": ["Each value is from VASP's force constants in that method, our T-matrix for one defect, and phono3py's Boltzmann equation, with our own sum over the three lowest branches. HSE06 and PBEsol take part of their force constants from r²SCAN, so the three aren't independent. Scattering by free carriers is left out, and for dopants that give them the measured added resistivity is typically four times r²SCAN's. For other impurities r²SCAN's is typically off by a factor of 1.6, either way. Both missed our pass mark of 1.5. Defects nearly always lower the conductivity, so the tally of signs says little here."], "members": [{"member": "a charge of +2", "note": "In r²SCAN the guest has moved 0.5 Å off the site of the C that it replaces, so it isn't a plain substitution.", "r²SCAN": 86.1, "HSE06": 86.3, "PBEsol": 85.6}, {"member": "a charge of +1", "note": "It's rough in r²SCAN and HSE06, for a reason that its own record gives.", "r²SCAN": 85.7, "HSE06": 85.6}, {"member": "a charge of 0", "r²SCAN": 82.3, "HSE06": 82.9, "PBEsol": 81.8}, {"member": "a charge of −1", "note": "It's rough in r²SCAN, for a reason that its own record gives.", "r²SCAN": 83.3}], "agreement": {"margin": 1.0, "all methods": {"on_each_member's_sign": {"agree": 3, "disagree": 0}, "on_each_pair's_order": {"agree": 2, "disagree": 0, "too_close_to_tell": 1}}, "HSE06 against r²SCAN": {"on_each_member's_sign": {"agree": 3, "disagree": 0}, "on_each_pair's_order": {"agree": 2, "disagree": 0, "too_close_to_tell": 1}, "mean_difference": 0.233, "mean_absolute_difference_as_percent_of_the_mean_size": 0.4, "mean_absolute_difference_in_changes_between_members_as_percent_of_their_mean_size": 18.4}, "PBEsol against r²SCAN": {"on_each_member's_sign": {"agree": 2, "disagree": 0}, "on_each_pair's_order": {"agree": 1, "disagree": 0}, "mean_difference": -0.5, "mean_absolute_difference_as_percent_of_the_mean_size": 0.6, "mean_absolute_difference_in_changes_between_members_as_percent_of_their_mean_size": 0.0}}}, {"quantity": "the guest's mean stiffness against being moved alone, as a change in per cent from that of the atom that it replaces", "methods_and_checks": ["Each value is from VASP's force constants in that method, our T-matrix for one defect, and phono3py's Boltzmann equation, with our own sum over the three lowest branches. HSE06 and PBEsol take part of their force constants from r²SCAN, so the three aren't independent. Scattering by free carriers is left out, and for dopants that give them the measured added resistivity is typically four times r²SCAN's. For other impurities r²SCAN's is typically off by a factor of 1.6, either way. Both missed our pass mark of 1.5."], "members": [{"member": "a charge of +2", "note": "In r²SCAN the guest has moved 0.5 Å off the site of the C that it replaces, so it isn't a plain substitution.", "r²SCAN": 40.0, "HSE06": 38.0, "PBEsol": 40.0}, {"member": "a charge of +1", "note": "It's rough in r²SCAN and HSE06, for a reason that its own record gives.", "r²SCAN": 8.0, "HSE06": 3.0}, {"member": "a charge of 0", "r²SCAN": 12.0, "HSE06": 5.0, "PBEsol": 8.0}, {"member": "a charge of −1", "note": "It's rough in r²SCAN, for a reason that its own record gives.", "r²SCAN": 12.0}], "agreement": {"margin": 2.0, "all methods": {"on_each_member's_sign": {"agree": 3, "disagree": 0}, "on_each_pair's_order": {"agree": 2, "disagree": 0, "too_close_to_tell": 1}}, "HSE06 against r²SCAN": {"on_each_member's_sign": {"agree": 3, "disagree": 0}, "on_each_pair's_order": {"agree": 2, "disagree": 0, "too_close_to_tell": 1}, "mean_difference": -4.67, "mean_absolute_difference_as_percent_of_the_mean_size": 23.3, "mean_absolute_difference_in_changes_between_members_as_percent_of_their_mean_size": 15.6}, "PBEsol against r²SCAN": {"on_each_member's_sign": {"agree": 2, "disagree": 0}, "on_each_pair's_order": {"agree": 1, "disagree": 0}, "mean_difference": -2.0, "mean_absolute_difference_as_percent_of_the_mean_size": 7.7, "mean_absolute_difference_in_changes_between_members_as_percent_of_their_mean_size": 14.3}}}]}